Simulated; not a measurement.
{"formula": "KCa2AtO6", "space_group": "R3", "property": "spin–orbit splittings at the band edges", "method": {"name": "r²SCAN with spin–orbit coupling", "program": "dft", "known_error": "In our tests on 11 semiconductors with no atom heavier than tellurium, r²SCAN's split-off energies were typically 5% under the measured ones (in Carrier and Wei, arXiv:cond-mat/0403409), while its gaps are usually too narrow, and its spin splittings have had only one test against measurement (Sakano et al., arXiv:1205.3005)."}, "notes": ["The bands, and so the gap, were made self-consistent with spin–orbit coupling, with no atom moved.", "Coordinates of k are in the reciprocal axes of the conventional cell.", "The remaining notes are on the crystal's structure and ground state.", "Nearly all the compounds of At from which the hull is built are copies of like elements' compounds, so a missing competing phase is likelier than usual.", "Spin–orbit coupling, left out unless a result names it, is strong in At. In our r²SCAN tests it raised four astatides' formation energies by 0.2 eV per At atom, lowered KAtF₄'s by as much, and narrowed the astatides' gaps by up to 0.9 eV.", "The gap in r²SCAN is typically 20 to 30% too narrow, by our tests."], "values": {"r²SCAN_gap_without_the_coupling_eV": 1.76, "r²SCAN_gap_with_the_coupling_eV": 1.8, "valence_top_at": "zone-boundary point k = (0, 0, 1.5)", "conduction_bottom_at": "Γ", "valence_spin_splitting_meV": 0, "valence_spin_splitting_coefficient_α_eV_Å": "under 0.05", "conduction_spin_splitting_meV": 0, "conduction_spin_splitting_coefficient_α_eV_Å": "under 0.05"}, "structure": {"cell": {"a": 5.893, "c": 15.731}, "sites": [["K", "3a", 0, 0, 0], ["Ca", "3a", 0, 0, 0.2135], ["Ca", "3a", 0, 0, 0.7288], ["At", "3a", 0, 0, 0.526], ["O", "9b", 0.0474, 0.3726, 0.1257], ["O", "9b", 0.0912, 0.7035, 0.2731]], "relaxed_in": "r²SCAN", "starting_structure": "a guess, made by putting other elements into another crystal's structure, with its cell estimated from like compounds, by learned potentials and a fit to DFT's volumes"}, "ground_state": {"method": "r²SCAN", "program": "dft", "energy_above_hull_meV_per_atom": 39, "magnetic_order": "none"}, "notes_on_the_results": {"notes": ["Without the coupling, the valence edge at the zone-boundary point k = (0, 0, 1.5) has three levels within 231 meV. With it, the second pair of levels there lies 223 meV lower than the first, and the third 238 meV lower. The closest fit to one threefold level has a split-off energy of 22 meV. That doesn't count as a value, since unrelated levels can fit so small an energy by chance.", "Without the coupling, the conduction edge isn't a threefold level that lies clear of the other bands, so it gets no split-off energy.", "Spins at the valence edge: the band's two branches lie within 1 meV of each other. Near the zone-boundary point k = (0, 0, 1.5) they have no splitting that is linear in k, or one with a coefficient under 0.05 eV Å.", "Spins at the conduction edge: the band's two branches lie within 1 meV of each other. Near Γ they have no splitting that is linear in k, or one with a coefficient under 0.05 eV Å. The fit gives about 0.017, which is too small to be resolved here."]}, "run_times": {"this_property": ["r²SCAN+SOC single point with band energies (10 atoms, 4×4×4 k-mesh, with a search for the band edges over many further k-points): 62 s on 16 vCPUs (Intel Xeon)."]}}